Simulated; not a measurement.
{"formula": "BaAuGa", "space_group": "P2_13", "property": "electric field gradients and quadrupole couplings", "method": {"name": "r²SCAN", "program": "dft", "known_error": "These runs use's own PAW data, which differ from the ground state's."}, "notes": ["The gradients are for atoms at rest. Vzz is the tensor's principal value of largest size. A coupling is the size of eQVzz/h, for the isotope's tabulated quadrupole moment Q (Stone, IAEA, INDC(NDS)-0833, 2021).", "Spin–orbit coupling is left out, which can move the gradients at and beside Au. In our tests it moved some heavy elements' by next to nothing, and Bi's in Bi₂Se₃ by over half."], "caution": "Some of these results are doubtful; see the notes after them.", "values": {"sites": {"Ba": {"Vzz_1e21_V_per_m2": -2.7, "asymmetry": 0.0, "isotope": "137Ba", "quadrupole_coupling_size_MHz": 15.4, "highest_NQR_line_MHz": 7.7}, "Au": {"Vzz_1e21_V_per_m2": 39.4, "asymmetry": 0.0, "Vzz_axis": "along ⟨111⟩", "isotope": "197Au", "quadrupole_coupling_size_MHz": 521, "highest_NQR_line_MHz": 261}, "Ga": {"Vzz_1e21_V_per_m2": 8.75, "asymmetry": 0.0, "isotope": "69Ga", "quadrupole_coupling_size_MHz": 36.2, "highest_NQR_line_MHz": 18.1}}}, "structure": {"cell": {"a": 6.97}, "sites": [["Ba", "4a", 0.113, 0.113, 0.113], ["Au", "4a", 0.8362, 0.8362, 0.8362], ["Ga", "4a", 0.4122, 0.4122, 0.4122]], "relaxed_in": "r²SCAN", "starting_structure": "a calculated one from the Materials Cloud three-dimensional crystals database, as copied in the data set Massive Atomic Diversity"}, "ground_state": {"method": "r²SCAN", "program": "dft", "energy_above_hull_meV_per_atom": 0, "magnetic_order": "none"}, "notes_on_the_results": {"notes": ["Among the atoms of Au, Vzz lies along 4 different directions.", "By Löwdin's projections in the DFT code, Au's d orbitals hold 9.58 electrons, and dxy + dx²−y² − (dxz + dyz)/2 − dz² is −0.09, with z along the axis of Vzz. These counts move charge from anions to cations, so they compare only between sites with like neighbours, and to about 0.03 electron. A positive imbalance makes Vzz more positive, but uneven p orbitals, which aren't counted, often outweigh it.", "The gradient at Au is less sure than the known error says. Those of linear gold(I) were 11 to 38% too small, and those of square-planar gold(III) up to 1.9 mm/s off, most of all where the measured one is near zero.", "At Ba and Ga, a coarser mesh of k-points may change the gradient by up to a quarter, or by 0.04 × 10²¹ V/m² where it is small."]}, "run_times": {"this_property": ["r²SCAN single point with electric field gradients (12 atoms, 9×9×9 k-mesh): 29 s on 4 vCPUs (Intel Xeon).", "r²SCAN single point with electric field gradients on a coarser k-mesh as a check (12 atoms, 250 k-points): 33 s on 4 vCPUs (Intel Xeon).", "r²SCAN single point (12 atoms, 250 k-points): 29 s on 4 vCPUs (Intel Xeon).", "Together these used 6.1 vCPU-minutes."]}}